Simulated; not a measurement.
{"formula": "Ba8Bi4O17", "space_group": "P1", "property": "Seebeck coefficient against doping and temperature", "of": {"carriers": "holes"}, "method": {"name": "Boltzmann equation at a constant relaxation time, on r²SCAN's bands with spin–orbit coupling", "program": "The DFT code and BoltzTraP2 26.3.1", "known_error": "In our only tests with gaps over 1 eV in r²SCAN, on three oxides and TiCoSb, whose gaps reach 2.2 eV, it fell short of all 14 measured coefficients, typically by a third. Our checks add no k-points between the lines that a note describes, so a value can occasionally be off by several times what they show, above all where many bands cross near an edge, as in a supercell."}, "notes": ["Each mass is that of one parabolic band with as many holes and the same conductivity or Seebeck coefficient. Those are of the holes alone, and count the undoped crystal's own among them.", "While one sign of carrier conducts, the coefficient depends on how the relaxation time changes with energy, and not on its length. The second set of values has scattering in proportion to the density of states, which in doped crystals missed measurements by more, nearly always falling short, and sometimes had the wrong sign.", "The highest power factor is sought among the dopings of 10¹⁷ to 10²¹ per cm³ that give the coefficient the carriers' own sign, and leave the Fermi level within 0.5 eV of the gap.", "Doping only moves the Fermi level in the static crystal's bands, which is crude at 10²¹ per cm³. Phonon drag and polarons are left out, and whether the crystal can be so doped or so heated isn't calculated.", "The remaining notes are on the crystal's structure and ground state.", "The gap in r²SCAN is typically 20 to 30% too narrow, by our tests."], "caution": "Some of these results are doubtful; see the notes after them.", "structure": {"cell": {"a": 6.281, "b": 6.312, "c": 14.055, "alpha": 102.6, "beta": 102.38, "gamma": 90.25}, "sites": [["Ba", "1a", 0, 0, 0], ["Ba", "1a", 0.0845, 0.6147, 0.1698], ["Ba", "1a", 0.1819, 0.2287, 0.321], ["Ba", "1a", 0.3598, 0.3812, 0.6905], ["Ba", "1a", 0.5073, 0.495, 0.0008], ["Ba", "1a", 0.6472, 0.7251, 0.3207], ["Ba", "1a", 0.7621, 0.3086, 0.4933], ["Ba", "1a", 0.8612, 0.9127, 0.6879], ["Bi", "1a", 0.2684, 0.805, 0.5044], ["Bi", "1a", 0.428, 0.9435, 0.8431], ["Bi", "1a", 0.5946, 0.1034, 0.1624], ["Bi", "1a", 0.9259, 0.4489, 0.8368], ["O", "1a", -0.0025, 0.5995, 0.4333], ["O", "1a", 0.0754, 0.0514, 0.5573], ["O", "1a", 0.0698, 0.5409, 0.987], ["O", "1a", 0.13, 0.6917, 0.8062], ["O", "1a", 0.1727, 0.2149, 0.8156], ["O", "1a", 0.3296, 0.9337, 0.1832], ["O", "1a", 0.4195, 0.3858, 0.1864], ["O", "1a", 0.4231, 0.7881, 0.6467], ["O", "1a", 0.4311, 0.0451, -0.0017], ["O", "1a", 0.4246, 0.0112, 0.4426], ["O", "1a", 0.4478, 0.5578, 0.4385], ["O", "1a", 0.6736, 0.6756, 0.8588], ["O", "1a", 0.7157, 0.1924, 0.8548], ["O", "1a", 0.7522, 0.8179, 0.1253], ["O", "1a", 0.7617, 0.1308, 0.3125], ["O", "1a", 0.783, 0.3551, 0.6841], ["O", "1a", 0.8417, 0.2823, 0.1337]], "relaxed_in": "r²SCAN", "starting_structure": "a calculated one from the Alexandria database"}, "values": {"net_doping_per_cm3": [1e+18, 1e+19, 1e+20, 1e+21], "seebeck_coefficient_microvolt_per_K": {"300 K": [496, 297, 104, 5], "600 K": [554, 355, 158, 8], "900 K": [562, 388, 190, 13]}, "seebeck_coefficient_with_scattering_by_density_of_states_microvolt_per_K": {"300 K": [489, 291, 97, -15], "600 K": [542, 344, 145, -25], "900 K": [552, 372, 172, -24]}, "seebeck_coefficient_by_axis_microvolt_per_K": {"best conducting": {"300 K": [496, 297, 104, 6], "600 K": [554, 356, 159, 11], "900 K": [565, 389, 192, 17]}, "second": {"300 K": [496, 297, 104, 3], "600 K": [553, 355, 157, 5], "900 K": [560, 387, 189, 9]}, "third": {"300 K": [418, 220, 47, 51], "600 K": [490, 293, 110, 114], "900 K": [539, 354, 174, 143]}}, "conductivity_over_relaxation_time_1e18_per_ohm_m_s": {"300 K": [0.033, 0.33, 3.2, 17], "600 K": [0.032, 0.31, 3.0, 16], "900 K": [0.03, 0.29, 2.8, 15]}, "conductivity_over_relaxation_time_by_axis_1e18_per_ohm_m_s": {"best conducting": {"300 K": [0.051, 0.51, 5.0, 27], "600 K": [0.048, 0.48, 4.7, 26], "900 K": [0.046, 0.45, 4.3, 24]}, "second": {"300 K": [0.049, 0.49, 4.7, 23], "600 K": [0.046, 0.46, 4.4, 22], "900 K": [0.043, 0.42, 4.0, 20]}, "third": {"300 K": [0.0003, 0.0027, 0.013, 0.069], "600 K": [0.00016, 0.0015, 0.011, 0.081], "900 K": [0.00012, 0.0011, 0.0092, 0.092]}}, "undoped_seebeck_coefficient_microvolt_per_K": {"600 K": -157, "900 K": -124}, "undoped_seebeck_coefficient_with_scattering_by_density_of_states_microvolt_per_K": {"600 K": -56, "900 K": -4}, "undoped_seebeck_coefficient_by_axis_microvolt_per_K": {"best conducting": {"600 K": -204, "900 K": -150}, "second": {"600 K": -109, "900 K": -97}, "third": {"600 K": 607, "900 K": null}}, "undoped_conductivity_over_relaxation_time_1e18_per_ohm_m_s": {"600 K": 0.00013, "900 K": 0.0072}, "undoped_conductivity_over_relaxation_time_by_axis_1e18_per_ohm_m_s": {"best conducting": {"600 K": 0.00019, "900 K": 0.011}, "second": {"600 K": 0.00018, "900 K": 0.011}, "third": {"600 K": 3.5e-07, "900 K": 1.9e-05}}, "undoped_carriers_of_each_sign_per_cm3": {"600 K": 1700000000000000.0, "900 K": 1.1e+17}, "fermi_level_below_the_valence_band_top_eV": {"300 K": [-0.09, -0.03, 0.06, 0.44], "600 K": [-0.23, -0.11, 0.04, 0.43], "900 K": [-0.38, -0.2, 0.0, 0.41]}, "conductivity_mass_in_electron_masses": {"300 K": [0.84, 0.84, 0.87, 1.7], "600 K": [0.89, 0.9, 0.93, 1.8], "900 K": [0.97, 0.97, 1.0, 1.9]}, "seebeck_mass_in_electron_masses": {"300 K": [1.0, 0.99, 0.81, null], "600 K": [0.8, 0.79, 0.71, null], "900 K": [0.69, 0.68, 0.63, 0.15]}, "highest_power_factor_over_relaxation_time_1e10_W_per_m_K2_s": {"300 K": 4.2, "600 K": 7.6, "900 K": 10}, "doping_at_that_power_factor_per_cm3": {"300 K": 4e+19, "600 K": 8e+19, "900 K": 1e+20}, "seebeck_coefficient_at_that_power_factor_microvolt_per_K": {"300 K": 172, "600 K": 174, "900 K": 180}, "gap_of_these_bands_eV": 1.12}, "ground_state": {"method": "r²SCAN", "program": "dft", "energy_above_hull_meV_per_atom": 12, "magnetic_order": "none"}, "notes_on_the_results": {"notes": ["The undoped crystal's own electrons and holes change the coefficient by 10 μV/K or more up to 10¹⁸ per cm³ at 900 K, and the second set's often at heavier doping and lower temperature too. Those values hang on the gap, and on giving electrons and holes the same relaxation time. r²SCAN usually makes a gap too narrow. HSE06 gives these bands a gap of 1.60 eV.", "The bands have a gap of 1.12 eV, against a gap of 1.18 eV without spin–orbit coupling.", "The sums count the calculated bands' states within 1.2 eV of the band edges, with BoltzTraP2's limit on the Fermi function's argument (fd._FD_XMAX) set to 60. For the second set, our script finds the mean squared velocity at each energy in bins of 0.005 meV, on up to eight randomly shifted k-meshes.", "BoltzTraP2 interpolated the bands from 616 k-points that symmetry leaves distinct, and misses further points near the edges by about 1 meV. The crystal's lattice planes lie up to 13.4 Å apart, so each k-point near a band edge was put on a line of 12 across the zone, at right angles to those planes. As a check, the sums were repeated with lines of half as many, and with a Fourier series that is smoother from one line to the next, each time with other random shifts. That changes the given tables of Seebeck coefficients and conductivities by 2% or less, with a coefficient's size taken as at least 86 μV/K and at most 500. Any that it changes by over 5%, or doesn't give, is null, as is an axis's coefficient wherever its conductivity is. So is any mass or power factor that rests on one, or itself changes by over 10%, or whose best doping isn't settled. A Seebeck mass is also null where the coefficient is under 10 μV/K in size.", "The undoped values hang on the gap, and the coefficient above all on the assumption that electrons and holes have the same relaxation time. At 600 K they hold only for a perfect crystal, since a real one's defects can outnumber so few carriers. At 300 K so few carriers cross the gap that they aren't given.", "The values without an axis are for grains of all orientations side by side. In so low a symmetry the axes are the conductivity's principal ones, which are found anew at each doping and temperature. It can conduct under 5% as well along the third as it does at best, so the coefficient there is of little use, and a few carriers of the other sign can set it."]}, "run_times": {"this_property": ["r²SCAN+SOC single point with band energies, 4 runs (29 atoms, 24 k-points): from 1.8 min (bands at 46 k-points) to 4.2 min (bands at 129 k-points) on 16 vCPUs (AMD EPYC), summing to 13 min.", "r²SCAN+SOC single point with band energies, 2 runs (29 atoms, 24 k-points): 8.1 min (bands at 149 k-points) and 9.8 min (bands at 150 k-points) on 16 vCPUs (Intel Xeon).", "BoltzTraP2, band interpolation and Boltzmann transport, 3 runs (29 atoms, 16 bands): from 20 s to 28 s (both of those: 616 irreducible k-points) on 4 vCPUs (AMD EPYC), summing to 70 s.", "Together these used 8.2 vCPU-hours."]}}